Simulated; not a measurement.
{"formula": "Sr4Au5Zn2", "space_group": "P2/m", "property": "optical response and colour of a metal", "method": {"name": "r²SCAN", "program": "dft", "known_error": "In our tests on 21 metals, its reflectance near 633 nm missed the measured one by 4 percentage points in the median, but by 19 to 28 in copper, TiN and AuAl₂, and in an earlier test by 38 in VN."}, "notes": ["The spectrum is that of independent particles, without local fields or spin–orbit coupling. The free electrons' damping isn't calculated, but taken as 0.1 eV. The transitions between bands are smeared by 0.1 eV, and their lifetimes, which would smooth peaks and dips, are left out.", "A reflectance is a flat surface's at normal incidence, and the colour is that of its mirror reflection in daylight. They and ε are means over polarisations. The film is free-standing and has that mean ε, and the sunlight is AM1.5G. The sphere is far smaller than the wavelength, and a value for a range is a mean over photon energy. The dip is the lowest clear local minimum from 390 to 750 nm, and its place is only rough.", "r²SCAN puts the filled d bands of Au too high, so any transitions from them begin too low, in a true metal by some tenths of an eV.", "The lowest plasmon is taken as the first energy at which ε₁ rises through zero with an ε₂ under 2, or under 5 if that zero is sharp. The strongest peak of energy loss can lie far higher. Over 8 eV ε₁ often grazes zero, so the plasmon can be many eV wide, and another zero could have counted. Its energy hasn't been tested against measurement."], "values": {"unscreened_plasma_energy_of_free_electrons_eV": 3.98, "least_unscreened_plasma_energy_over_polarisations_eV": 3.77, "polarisation_of_plasmon_and_onset": "none, as they are those of the mean ε", "lowest_plasmon_eV": 8.04, "interband_onset_eV": null, "reflectance_percent": {"450 nm": 50, "550 nm": 50, "633 nm": 51, "650 nm": 53}, "permittivity_at_633_nm": {"ε1": -6.7, "ε2": 10}, "dip_in_reflectance": {"wavelength_nm": 480, "reflectance_percent": 48}, "interband_ε2": {"0.5 eV": 65, "0.75 eV": 40, "1 eV": 29, "1.25 eV": 22, "1.5 eV": 15, "2 eV": 9.6, "3 eV": 6.1, "5 eV": 4.4}, "plasmonic_quality_−ε1/ε2_at_633_nm": 0.66, "colour_CIELAB": {"L*": 76, "a*": 0, "b*": 0, "C*": 1}, "sunlight_absorbed_by_an_opaque_piece_percent": 38, "daylight_through_a_10_nm_film_percent": 43, "width_of_hyperbolic_range_eV": 0.0, "absorption_of_a_small_sphere_in_water_um2_per_um3": {"400 to 700 nm": 26, "700 to 1350 nm": 9.7}, "mean_interband_ε2_from_800_to_2500_nm": 31}, "structure": {"cell": {"a": 7.734, "b": 4.162, "c": 8.947, "beta": 93.08}, "sites": [["Sr", "2m", 0.2131, 0, 0.3523], ["Sr", "2m", 0.2706, 0, 0.8687], ["Au", "1b", 0, 0.5, 0], ["Au", "2n", 0.1126, 0.5, 0.6248], ["Au", "2n", 0.3831, 0.5, 0.1247], ["Zn", "2n", 0.4405, 0.5, 0.6243]], "relaxed_in": "r²SCAN", "starting_structure": "a calculated one from the Alexandria database"}, "ground_state": {"method": "r²SCAN", "program": "dft", "energy_above_hull_meV_per_atom": 58, "magnetic_order": "none"}, "notes_on_the_results": {"notes": ["The free electrons' plasma energy is 3.98 eV (4.1 along b, 4.1 at 34° from c and 3.8 at 31° from a). The mean ε₁ first rises through zero at 4.06 eV, but with an ε₂ of 3.7 that is too damped to count as a plasmon. With such a loss a zero counts only if its width is under a fifth of its energy, and this one's width is 3.46 eV. The lowest zero that is sharp, or has little loss, is the plasmon at 8.04 eV.", "Up to 8 eV, the mean ε₂ of the transitions between bands has a local peak of 4.5 at 4.8 eV. It is already over 1 at 0.3 eV, the lowest energy that is looked at, so no onset is given. A clear window, in which it stays under 1 just above the plasmon, is looked for only where the plasmon lies under 5 eV.", "At 633 nm, by axis, ε is −13 + 15i at 28° from a, −7.4 + 12i at 25° from c and 0.32 + 3.0i along b. Depending on the polarisation, the reflectance runs from 22 to 69%, a contrast of 48 points by the unrounded values.", "Between 0.5 and 5 eV, a small sphere of it in water absorbs with its most prominent peak at 3.71 eV, where its cross-section for each volume is 85 μm² per μm³ and ε is −2.5 + 3.2i for the polarisation that absorbs most. The sphere's plasmon needs ε₁ near −3.5 and a small ε₂.", "From 1.94 eV to 6.39 eV, ε₁ is negative for one polarisation and positive for another, and that is the widest of several such stretches. But to count as hyperbolic it has to be larger in size than ε₂ in both, and no such range is 0.05 eV wide. Within that stretch it comes nearest at 2.16 eV, where ε is −12 + 12i at 36° from a and 2.4 + 4.2i along b."]}, "run_times": {"this_property": ["r²SCAN single point with independent-particle optics (11 atoms, 216 k-points, 182 bands, k·p interpolation between the k-points): 1.7 min on 16 vCPUs (Intel Xeon)."]}}